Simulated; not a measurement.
{"title": "The residual resistivity of amorphous Ni36Al54O10", "composition, at.%": {"Ni": 35.7, "Al": 54.3, "O": 10.0}, "series": ["The residual resistivity of amorphous Ni–Al–O with Ni:Al about 2:3", "The residual resistivity of amorphous Ni–Al–O with about 10 at.% O"], "method": "The Kubo–Greenwood formula, summed by our own script on the levels and velocities of plane-wave PAW DFT in VASP 6.6.1, in r²SCAN, PBEsol and LDA, all on structures that PBEsol relaxed at 520 eV on 2×2×2 k-points. Each method has one self-consistent run on each cell, on 8 other inequivalent k-points, at 400 eV, with a Gaussian smearing of 0.1 eV and the PBE PAW datasets O, Al and Ni. These cells have no spin, since PBEsol, begun with parallel moments, had kept none over 0.15 μB by the end of its relaxation, though its iterations can lose weak ones. A periodic cell conducts perfectly by itself, so each one's conductivity, as a mean over directions, was summed with an added scattering rate η of 0.1 to 0.5 eV (a Lorentzian's half width), and fitted to 1/(ρ + aη) + cη. The result is the cells' mean ρ, and the extrapolation is our own. The atoms are at rest, so it leaves out phonons, as well as grain boundaries, surfaces, spin–orbit coupling and localisation beyond the cell.", "structures found by": "Three glasses of 140 atoms in a cube were quenched on the learned potential PET-MAD-XS, which has no spin, with every mass set to 40 u. Each random packing was held at 3200 K for 4 ps, cooled to 960 K at a fixed volume, in 20 ps, and then further at zero pressure. The learned potential PET-MAD relaxed its atoms, and PBEsol then relaxed those and its volume. That is a far faster quench than any real one, and a deposited film may be less dense, differently ordered, partly crystalline or of several phases.", "our tests": "We haven't tested the size of the glass's cell, or the speed of its quench.", "lab check": "This method missed its lab check on glasses. r²SCAN (or PBEsol, for one with moments) was off by a factor of 1.5 on average, where our limit for passing is 1.35, against the measured resistivities of 14 amorphous alloys of transition metals with Si, Al or N. It was too low for 12 of them, and sevenfold too low for the richest in Si. It also put two of Ti with Si in the wrong order, among three pairs that differ only in composition. All were of two elements, only one had N, and none had Cu, Ru, Rh, Ir, B, C, O or two transition metals.", "doubts": ["Some of these results are doubtful; see the notes after them."], "results": {"r²SCAN": {"the residual resistivity, in µΩ·cm": 172, "the same from each cell alone, µΩ·cm": [180, 165, 171], "the same from η of 0.2 to 0.6 eV, µΩ·cm": 177, "states at the Fermi level, per eV and atom": 0.31}, "PBEsol": {"the residual resistivity, in µΩ·cm": 160, "the same from each cell alone, µΩ·cm": [167, 153, 160], "the same from η of 0.2 to 0.6 eV, µΩ·cm": 165, "states at the Fermi level, per eV and atom": 0.33}, "LDA": {"the residual resistivity, in µΩ·cm": 156, "the same from each cell alone, µΩ·cm": [163, 149, 157], "the same from η of 0.2 to 0.6 eV, µΩ·cm": 161, "states at the Fermi level, per eV and atom": 0.33}}, "the methods' range, as % of their mean": 10, "each element's rough share of the states at the Fermi level within the atoms' spheres, in r²SCAN, %": {"Ni": 83, "Al": 15, "O": 2}, "the relaxed cells, in PBEsol": {"density, g/cm³": 4.79, "shortest and typical distance from an atom of the first element to the nearest of the second, Å": {"O–O": [2.42, 2.6], "O–Ni": [2.5, 3.23], "O–Al": [1.74, 1.78], "Ni–Ni": [2.25, 2.51], "Ni–Al": [2.25, 2.34], "Al–Al": [2.49, 2.67]}}, "the first cell": {"vectors, Å": [[12.177, 0.0, 0.0], [0.0, 12.177, 0.0], [0.0, 0.0, 12.177]], "atoms, Å": [["O", 8.81, 6.44, 0.76], ["O", 6.81, 4.82, 1.48], ["O", 11.55, 2.2, 6.36], ["O", 6.44, 5.09, 10.77], ["O", 9.83, 3.9, 5.0], ["O", 8.43, 3.07, 2.67], ["O", 10.6, 4.65, 2.1], ["O", 8.45, 5.81, 3.35], ["O", 3.86, 10.85, 0.79], ["O", 10.86, 11.26, 2.67], ["O", 10.78, 4.47, 7.46], ["O", 10.48, 0.99, 4.5], ["O", 10.92, 1.72, 1.91], ["O", 2.45, 0.62, 0.05], ["Al", 11.76, 7.89, 1.6], ["Al", 4.01, 5.48, 6.3], ["Al", 0.65, 9.58, 7.87], ["Al", 5.6, 0.5, 2.44], ["Al", 6.23, 4.23, 5.38], ["Al", 3.35, 2.35, 2.98], ["Al", 6.16, 6.63, 7.49], ["Al", 9.76, 2.2, 5.61], ["Al", 9.58, 1.24, 0.78], ["Al", 10.85, 6.35, 7.93], ["Al", 5.76, 9.66, 8.07], ["Al", 2.27, 7.49, 10.11], ["Al", 9.18, 4.95, 6.44], ["Al", 3.44, 9.5, 11.62], ["Al", 6.47, 0.21, 7.9], ["Al", 9.62, 11.69, 3.96], ["Al", 10.31, 8.32, 3.92], ["Al", 8.51, 2.25, 8.03], ["Al", 6.11, 9.86, 10.95], ["Al", 2.47, 11.87, 1.71], ["Al", 1.85, 10.49, 3.89], ["Al", 12.03, 0.41, 2.4], ["Al", 0.95, 5.75, 3.25], ["Al", 0.91, 11.62, 11.64], ["Al", 8.09, 4.48, 9.91], ["Al", 8.17, 11.0, 9.48], ["Al", 5.44, 2.55, 11.17], ["Al", 5.81, 0.21, 5.28], ["Al", 2.73, 7.1, 4.69], ["Al", 3.14, 9.59, 8.03], ["Al", 5.42, 4.5, 9.1], ["Al", 9.02, 11.85, 7.01], ["Al", 8.22, 7.61, 11.71], ["Al", 9.86, 7.98, 9.7], ["Al", 7.5, 6.49, 1.98], ["Al", 10.77, 3.5, 9.17], ["Al", 5.91, 8.6, 5.37], ["Al", 7.81, 6.81, 4.71], ["Al", 9.41, 4.37, 3.37], ["Al", 7.94, 9.78, 4.04], ["Al", 7.54, 9.46, 1.42], ["Al", 7.96, 11.56, 12.09], ["Al", 10.03, 10.46, 1.29], ["Al", 11.93, 9.83, 5.43], ["Al", 4.41, 6.84, 2.31], ["Al", 2.49, 2.52, 12.01], ["Al", 12.13, 0.72, 5.31], ["Al", 1.83, 6.95, 7.46], ["Al", 11.56, 9.33, 11.48], ["Al", 2.29, 8.45, 2.03], ["Al", 3.96, 10.36, 5.6], ["Al", 7.61, 1.71, 3.57], ["Al", 11.61, 3.29, 1.44], ["Al", 3.1, 4.94, 10.88], ["Al", 0.55, 5.39, 9.79], ["Al", 2.01, 11.86, 8.91], ["Al", 7.81, 3.32, 0.93], ["Al", 1.24, 3.25, 4.19], ["Al", 5.42, 4.24, 2.8], ["Al", 1.47, 5.94, 0.55], ["Al", 8.17, 1.69, 10.61], ["Al", 8.24, 8.73, 7.27], ["Al", 10.9, 10.68, 9.32], ["Al", 12.12, 1.23, 8.0], ["Al", 2.52, 4.15, 7.85], ["Al", 4.35, 0.14, 11.89], ["Al", 6.02, 6.89, 10.29], ["Al", 10.29, 5.48, 0.47], ["Al", 5.58, 5.42, 0.21], ["Al", 0.18, 3.78, 6.83], ["Al", 4.94, 2.46, 7.03], ["Al", 4.32, 0.97, 9.29], ["Al", 3.12, 1.06, 5.58], ["Al", 11.63, 1.7, 10.91], ["Al", 12.07, 6.96, 5.58], ["Al", 4.91, 9.73, 1.82], ["Ni", 3.27, 4.94, 3.67], ["Ni", 4.46, 8.42, 9.67], ["Ni", 1.41, 8.4, 12.12], ["Ni", 3.31, 3.37, 5.56], ["Ni", 9.18, 9.7, 11.22], ["Ni", 2.52, 1.68, 7.78], ["Ni", 0.61, 8.3, 3.72], ["Ni", 11.33, 11.33, 7.11], ["Ni", 3.81, 11.97, 3.73], ["Ni", 10.22, 5.6, 10.21], ["Ni", 7.04, 10.61, 6.28], ["Ni", 7.81, 11.74, 2.33], ["Ni", 7.33, 1.98, 6.05], ["Ni", 4.14, 11.84, 7.36], ["Ni", 1.65, 11.49, 6.42], ["Ni", 10.68, 8.83, 7.58], ["Ni", 5.35, 6.36, 4.54], ["Ni", 6.29, 0.13, 10.42], ["Ni", 1.62, 3.83, 1.9], ["Ni", 9.6, 9.95, 5.66], ["Ni", 9.75, 3.37, 11.45], ["Ni", 3.63, 3.08, 9.64], ["Ni", 0.46, 3.87, 11.62], ["Ni", 10.57, 11.75, 11.44], ["Ni", 0.07, 7.74, 9.31], ["Ni", 1.64, 0.84, 3.73], ["Ni", 3.89, 8.86, 3.77], ["Ni", 1.55, 9.87, 10.09], ["Ni", 7.5, 8.55, 9.53], ["Ni", 10.01, 0.78, 9.11], ["Ni", 1.01, 3.0, 9.3], ["Ni", 5.94, 7.94, 0.41], ["Ni", 6.8, 1.26, 0.51], ["Ni", 3.66, 7.03, 12.07], ["Ni", 0.66, 10.23, 1.56], ["Ni", 4.83, 2.44, 1.2], ["Ni", 6.35, 8.18, 3.07], ["Ni", 4.19, 10.87, 9.78], ["Ni", 8.38, 6.43, 8.4], ["Ni", 7.2, 4.21, 7.55], ["Ni", 5.77, 10.55, 3.83], ["Ni", 4.15, 7.86, 6.73], ["Ni", 9.69, 7.28, 6.05], ["Ni", 1.56, 5.17, 5.63], ["Ni", 3.84, 6.16, 8.77], ["Ni", 6.36, 2.35, 9.0], ["Ni", 11.79, 6.87, 11.56], ["Ni", 5.33, 2.29, 4.32], ["Ni", 3.62, 4.71, 1.13], ["Ni", 1.96, 8.97, 5.91]]}, "notes_on_the_results": {"doubts": ["Its elements have begun to part, on the scale of the whole cell, so the value may depend on the cell's size."]}, "run_times": ["melting and quenching, on the learned potential PET-MAD-XS, 3 runs (140 atoms): 868 to 925 s each on 4 vCPUs (Intel Xeon).", "relaxations with the learned potential PET-MAD, and not DFT, 3 runs (140 atoms): 20 to 28 s each on 4 vCPUs (Intel Xeon).", "PBEsol test for moments, in VASP, 3 runs (140 atoms): 367 to 662 s each on 32 vCPUs (AMD EPYC, Intel Xeon).", "PBEsol relaxation, in VASP, 5 runs (140 atoms): 548 to 2,350 s each on 32 vCPUs (AMD EPYC, Intel Xeon).", "r²SCAN single point with optical matrix elements, in VASP, 3 runs (140 atoms): 655 to 1,240 s each on 32 vCPUs (AMD EPYC, Intel Xeon).", "PBEsol single point with optical matrix elements, in VASP, 3 runs (140 atoms): 473 to 794 s each on 32 vCPUs (AMD EPYC).", "LDA single point with optical matrix elements, in VASP, 3 runs (140 atoms): 535 to 1,895 s each on 32 vCPUs (AMD EPYC, Intel Xeon)."]}